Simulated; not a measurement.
{"formula": "Y2Au4In3", "space_group": "P-3m1", "property": "optical response and colour of a metal", "method": {"name": "r²SCAN", "program": "dft", "known_error": "In our tests on 21 metals, its reflectance near 633 nm missed the measured one by 4 percentage points in the median, but by 19 to 28 in copper, TiN and AuAl₂, and in an earlier test by 38 in VN."}, "notes": ["The spectrum is that of independent particles, without local fields or spin–orbit coupling. The free electrons' damping isn't calculated, but taken as 0.1 eV. The transitions between bands are smeared by 0.1 eV, and their lifetimes, which would smooth peaks and dips, are left out.", "A reflectance is a flat surface's at normal incidence, and the colour is that of its mirror reflection in daylight. They and ε are means over polarisations. The film is free-standing and has that mean ε, and the sunlight is AM1.5G. The sphere is far smaller than the wavelength, and a value for a range is a mean over photon energy.", "r²SCAN puts the filled d bands of Au too high, so any transitions from them begin too low, in a true metal by some tenths of an eV.", "The lowest plasmon is taken as the first energy at which ε₁ rises through zero with an ε₂ under 2, or under 5 if that zero is sharp. The strongest peak of energy loss can lie far higher. Over 8 eV ε₁ often grazes zero, so the plasmon can be many eV wide, and another zero could have counted. Its energy hasn't been tested against measurement."], "structure": {"cell": {"a": 4.872, "c": 9.486}, "sites": [["Y", "2d", "1/3", "2/3", 0.2166], ["Au", "2c", 0, 0, 0.3389], ["Au", "2d", "1/3", "2/3", 0.9053], ["In", "1a", 0, 0, 0], ["In", "2d", "1/3", "2/3", 0.5817]], "relaxed_in": "r²SCAN", "starting_structure": "a calculated one from the Alexandria database"}, "values": {"unscreened_plasma_energy_of_free_electrons_eV": 4.68, "polarisation_of_plasmon_and_onset": "none, as they are those of the mean ε", "lowest_plasmon_eV": 11.76, "interband_onset_eV": null, "reflectance_percent": {"450 nm": 62, "550 nm": 72, "633 nm": 75, "650 nm": 75}, "permittivity_at_633_nm": {"ε1": -19, "ε2": 18}, "interband_ε2": {"0.5 eV": 99, "0.75 eV": 77, "1 eV": 61, "1.25 eV": 54, "1.5 eV": 35, "2 eV": 17, "3 eV": 8.1, "5 eV": 6.3}, "plasmonic_quality_−ε1/ε2_at_633_nm": 1.0, "colour_CIELAB": {"L*": 88, "a*": -1, "b*": 8, "C*": 8}, "sunlight_absorbed_by_an_opaque_piece_percent": 27, "daylight_through_a_10_nm_film_percent": 26, "width_of_hyperbolic_range_eV": 0.0, "absorption_of_a_small_sphere_in_water_um2_per_um3": {"400 to 700 nm": 19, "700 to 1350 nm": 2.7}, "mean_interband_ε2_from_800_to_2500_nm": 64}, "ground_state": {"method": "r²SCAN", "program": "dft", "energy_above_hull_meV_per_atom": 74, "magnetic_order": "none"}, "notes_on_the_results": {"notes": ["The free electrons' plasma energy is 4.68 eV (4.6 across c and 4.8 along c). With the transitions between bands, the lowest plasmon lies at 11.76 eV, where the mean ε₁ rises through zero and ε₂, with the free electrons' part, is 0.92.", "The mean ε₂ of the transitions between bands is already over 1 at 0.3 eV, the lowest energy that is looked at, so no onset is given. A clear window, in which it stays under 1 just above the plasmon, is looked for only where the plasmon lies under 5 eV.", "The absorption of a small sphere of it in water has no strong, clear peak between 0.5 and 5 eV, but rises to 77 μm² per μm³ by 5 eV. The sphere's plasmon needs ε₁ near −3.5 and a small ε₂.", "From 0.82 eV to 1.13 eV, ε₁ is negative for one polarisation and positive for another. But to count as hyperbolic it has to be larger in size than ε₂ in both, and no such range is 0.05 eV wide. Within that stretch it comes nearest at 0.96 eV, where ε is −33 + 66i across c and 11 + 61i along c."]}, "run_times": {"this_property": ["r²SCAN single point with independent-particle optics (9 atoms, 375 k-points, 136 bands, k·p interpolation between the k-points): 2.1 min on 4 vCPUs (Intel Xeon)."]}}